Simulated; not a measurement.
{"formula": "Ta2Mo2C3", "space_group": "C2/m", "property": "Bader charges", "method": {"name": "r²SCAN, with Bader's analysis of the density", "program": "our DFT code", "known_error": "In our tests on over 100 crystals, our DFT code's and VASP's mean charges of an element differed by 0.01 e in the median, and by about 0.3 e at most, in perchlorates, where our DFT code's match a calculation with all the electrons."}, "notes": ["Sites are numbered by element in the order of the structure's list, and are given only where an element's atoms differ by 0.05 e or more.", "A Bader charge is not an oxidation state: in a salt it's usually smaller, and in an alloy it also counts how the atoms share the space.", "Our own script averages the atoms' charges, and gives any maximum of the density on a bond between two like atoms of a non-metal or metalloid to those atoms.", "Electrons between the atoms, as in an electride, count as an atom's unless the density has a maximum there.", "The values leave out spin–orbit coupling."], "structure": {"cell": {"a": 10.274, "b": 3.096, "c": 5.358, "beta": 101.74}, "sites": [["Ta", "4i", 0.3776, 0, 0.129], ["Mo", "4i", 0.1375, 0, 0.3683], ["C", "2a", 0, 0, 0], ["C", "4i", 0.2513, 0, 0.7565]], "relaxed_in": "r²SCAN", "starting_structure": "a calculated one from the Alexandria database"}, "values": {"mean_charges_e": {"Ta": 1.8, "Mo": 0.89, "C": -1.79}, "charges_of_unlike_sites_e": {"C1": -1.9, "C2": -1.74}, "mean_basin_volumes_Å3": {"Ta": 11.9, "Mo": 14.3, "C": 10.3}}, "ground_state": {"method": "r²SCAN", "program": "our DFT code", "energy_above_hull_meV_per_atom": 42, "magnetic_order": "none"}, "run_times": {"this_property": ["Our DFT code, r²SCAN single point with Bader charges (7 atoms, 1,024 k-points): 26 s on 4 vCPUs (AMD EPYC)."]}}